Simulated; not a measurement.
{"series": "Guests in place of Ti at 0.0 and 4.6 Å in C54-TiSi₂(131)", "what_changes": "the guest", "about": "These values are gathered from the members' own records, and the series may have further members that aren't given here. A pair of members is compared in the methods that have both. The methods disagree on it if two put it in opposite orders, each by more than any stated margin, and it's otherwise too close to tell if one is within that margin. Signs are counted likewise. A percentage is null where the mean size is within the margin. Agreement between methods doesn't show that they're right.", "quantities": [{"quantity": "the formation energy at the inner site, in eV", "methods_and_checks": ["Plane-wave PAW DFT in VASP 6.6.1, with its usual datasets at 450 eV. rev-vdW-DF2 made the structures, from the proposals of the learned potential PET-MAD. RPBE, BEEF-vdW and r²SCAN+rVV10 are single points on those, with all lengths scaled to each one's own lattice. The face is an ideal one, in a small cell with no other defect, and energies are electronic unless they say otherwise. The outer site is that element's outermost, and the inner one the deepest that was calculated on the same sublattice, each with its depth under the face's outermost atoms. B, C, N, O, P, S, the halogens, Ga, As, In and Sb are counted from their hydrides less H2, H from H2, Mn from its free atom, and the rest from their solids. Our check against measurements, mostly quoted ones, had only lone atoms in pure metals, with no halogen and only two on a lattice site. It added the interstitials' zero-point energies. For the deepest H's energy against the enthalpy of solution in the bulk, in 14 cases (H), rev-vdW-DF2 was off by a mean 0.11 eV (24% of their mean size), and by 21% in the changes between them, which met our mark. The first figure is 42% in RPBE, 52% in BEEF-vdW and 23% in r²SCAN+rVV10. For the face's state against the deepest, beside the enthalpy of segregation, in 15 cases (C, S, Si and H), rev-vdW-DF2 was off by a mean 0.29 eV (23% of their mean size), and by 56% in the changes between them, which missed our mark. The first figure is 25% in RPBE, 25% in BEEF-vdW and 30% in r²SCAN+rVV10. Those on a lattice site were off by 0.70 eV (50%) and 0.75 eV (79%), against measurements that we had marked beforehand as weak."], "members": [{"member": "B", "note": "At 0.0 Å the guest lies 1.1 Å off the site, beside or over the vacancy, rather than in it. At 4.6 Å the guest lies 1.4 Å off the site, beside or over the vacancy, rather than in it. The state at 0.0 Å isn't the lowest that was found. A structure with the guest over 2.4 Å from the site lies 0.33 eV lower, in rev-vdW-DF2 on the structures' mesh, and such structures weren't sought for themselves. The state at 0.6 Å isn't the lowest that was found. A structure with one of the film's atoms moved by over 1.5 Å lies 1.07 eV lower, in rev-vdW-DF2 on the structures' mesh, and such structures weren't sought for themselves. The state at 2.8 Å has one of the film's atoms 1.4 Å off its site, so its energy includes that rearrangement. The state at 2.8 Å isn't the lowest that was found. A structure with the guest over 2.4 Å from the site lies 0.32 eV lower, in rev-vdW-DF2 on the structures' mesh, and such structures weren't sought for themselves. The state at 4.6 Å isn't the lowest that was found. A structure with the guest over 2.4 Å from the site lies 0.64 eV lower, in rev-vdW-DF2 on the structures' mesh, and such structures weren't sought for themselves.", "rev-vdW-DF2": 3.55, "RPBE": 3.72, "BEEF-vdW": 3.81, "r²SCAN+rVV10": 3.94}, {"member": "C", "note": "At 0.0 Å the guest lies 1.2 Å off the site, beside or over the vacancy, rather than in it. At 4.6 Å the guest lies 1.4 Å off the site, beside or over the vacancy, rather than in it. The state at 0.0 Å isn't the lowest that was found. A structure with the guest over 2.4 Å from the site lies 0.33 eV lower, in rev-vdW-DF2 on the structures' mesh, and such structures weren't sought for themselves. The state at 0.6 Å isn't the lowest that was found. A structure with one of the film's atoms moved by over 1.5 Å lies 0.89 eV lower, in rev-vdW-DF2 on the structures' mesh, and such structures weren't sought for themselves. The state at 2.8 Å isn't the lowest that was found. A structure with one of the film's atoms moved by over 1.5 Å lies 1.04 eV lower, in rev-vdW-DF2 on the structures' mesh, and such structures weren't sought for themselves.", "rev-vdW-DF2": 6.18, "RPBE": 6.48, "BEEF-vdW": 6.38, "r²SCAN+rVV10": 6.65}, {"member": "N", "note": "At 0.0 Å the guest lies 1.3 Å off the site, beside or over the vacancy, rather than in it. At 4.6 Å the guest lies 1.4 Å off the site, beside or over the vacancy, rather than in it. The state at 0.0 Å isn't the lowest that was found. A structure with the guest over 2.4 Å from the site lies 0.49 eV lower, in rev-vdW-DF2 on the structures' mesh, and such structures weren't sought for themselves. The state at 0.6 Å isn't the lowest that was found. A structure with the guest over 2.4 Å from the site lies 0.66 eV lower, in rev-vdW-DF2 on the structures' mesh, and such structures weren't sought for themselves.", "rev-vdW-DF2": 4.22, "RPBE": 4.6, "BEEF-vdW": 4.46, "r²SCAN+rVV10": 4.54}, {"member": "O", "note": "At 0.0 Å the guest lies 1.4 Å off the site, beside or over the vacancy, rather than in it. At 4.6 Å the guest lies 1.4 Å off the site, beside or over the vacancy, rather than in it. The state at 0.0 Å isn't the lowest that was found. A structure with the guest over 2.4 Å from the site lies 0.49 eV lower, in rev-vdW-DF2 on the structures' mesh, and such structures weren't sought for themselves. The state at 0.6 Å isn't the lowest that was found. A structure with the guest over 2.4 Å from the site lies 0.35 eV lower, in rev-vdW-DF2 on the structures' mesh, and such structures weren't sought for themselves.", "rev-vdW-DF2": 3.28, "RPBE": 3.71, "BEEF-vdW": 3.62, "r²SCAN+rVV10": 3.52}, {"member": "F", "note": "At 0.0 Å the guest lies 2.1 Å off the site, beside or over the vacancy, rather than in it. At 4.6 Å the guest lies 1.4 Å off the site, beside or over the vacancy, rather than in it. The state at 0.0 Å isn't the lowest that was found. A structure with the guest over 2.4 Å from the site lies 0.25 eV lower, in rev-vdW-DF2 on the structures' mesh, and such structures weren't sought for themselves. The state at 2.8 Å has one of the film's atoms 1.3 Å off its site, so its energy includes that rearrangement. The state at 4.6 Å has one of the film's atoms 1.5 Å off its site, so its energy includes that rearrangement.", "rev-vdW-DF2": 4.17, "RPBE": 4.41, "BEEF-vdW": 4.43, "r²SCAN+rVV10": 4.3}, {"member": "Al", "rev-vdW-DF2": 2.68, "RPBE": 2.58, "BEEF-vdW": 2.66, "r²SCAN+rVV10": 2.84}, {"member": "Si", "note": "The state at 0.6 Å isn't the lowest that was found. A structure with one of the film's atoms moved by over 1.5 Å lies 0.11 eV lower, in rev-vdW-DF2 on the structures' mesh, and such structures weren't sought for themselves. The state at 2.8 Å isn't the lowest that was found. A structure with one of the film's atoms moved by over 1.5 Å lies 0.22 eV lower, in rev-vdW-DF2 on the structures' mesh, and such structures weren't sought for themselves.", "rev-vdW-DF2": 3.81, "RPBE": 3.71, "BEEF-vdW": 3.85, "r²SCAN+rVV10": 4.2}, {"member": "P", "note": "The state at 0.0 Å isn't the lowest that was found. A structure with the guest over 2.4 Å from the site lies 0.28 eV lower, in rev-vdW-DF2 on the structures' mesh, and such structures weren't sought for themselves. The state at 0.6 Å may be a magnet, as its test with spin gave no usable energy. The state at 0.6 Å isn't the lowest that was found. A structure with the guest over 2.4 Å from the site lies 0.35 eV lower, in rev-vdW-DF2 on the structures' mesh, and such structures weren't sought for themselves. The state at 2.8 Å isn't the lowest that was found. A structure with one of the film's atoms moved by over 1.5 Å lies 0.37 eV lower, in rev-vdW-DF2 on the structures' mesh, and such structures weren't sought for themselves.", "rev-vdW-DF2": 3.3, "RPBE": 3.73, "BEEF-vdW": 3.61, "r²SCAN+rVV10": 3.88}, {"member": "S", "note": "At 0.0 Å the guest lies 1.7 Å off the site, beside or over the vacancy, rather than in it. At 4.6 Å the guest lies 0.9 Å off the site, beside or over the vacancy, rather than in it. The state at 0.0 Å isn't the lowest that was found. A structure with the guest over 2.4 Å from the site lies 0.74 eV lower, in rev-vdW-DF2 on the structures' mesh, and such structures weren't sought for themselves. The state at 2.8 Å isn't the lowest that was found. A structure with one of the film's atoms moved by over 1.5 Å lies 0.50 eV lower, in rev-vdW-DF2 on the structures' mesh, and such structures weren't sought for themselves.", "rev-vdW-DF2": 3.32, "RPBE": 3.89, "BEEF-vdW": 3.74, "r²SCAN+rVV10": 3.81}, {"member": "Cl", "note": "At 0.0 Å the guest lies 2.0 Å off the site, beside or over the vacancy, rather than in it. At 4.6 Å the guest lies 1.1 Å off the site, beside or over the vacancy, rather than in it. The state at 0.0 Å isn't the lowest that was found. A structure with the guest over 2.4 Å from the site lies 0.80 eV lower, in rev-vdW-DF2 on the structures' mesh, and such structures weren't sought for themselves. The state at 2.8 Å isn't the lowest that was found. A structure with one of the film's atoms moved by over 1.5 Å lies 2.21 eV lower, in rev-vdW-DF2 on the structures' mesh, and such structures weren't sought for themselves. The state at 4.6 Å has one of the film's atoms 1.3 Å off its site, so its energy includes that rearrangement. The state at 4.6 Å isn't the lowest that was found. A structure with one of the film's atoms moved by over 1.5 Å lies 0.20 eV lower, in rev-vdW-DF2 on the structures' mesh, and such structures weren't sought for themselves.", "rev-vdW-DF2": 4.97, "RPBE": 5.54, "BEEF-vdW": 5.45, "r²SCAN+rVV10": 5.42}, {"member": "Sc"}, {"member": "Ni", "rev-vdW-DF2": 1.76, "RPBE": 1.62, "BEEF-vdW": 1.69, "r²SCAN+rVV10": 1.95}, {"member": "Zn", "rev-vdW-DF2": 3.12, "RPBE": 3.01, "BEEF-vdW": 3.15, "r²SCAN+rVV10": 3.31}, {"member": "Ge", "note": "The state at 2.8 Å isn't the lowest that was found. A structure with one of the film's atoms moved by over 1.5 Å lies 0.18 eV lower, in rev-vdW-DF2 on the structures' mesh, and such structures weren't sought for themselves.", "rev-vdW-DF2": 3.94, "RPBE": 3.85, "BEEF-vdW": 4.05, "r²SCAN+rVV10": 4.36}, {"member": "As", "note": "The state at 0.0 Å isn't the lowest that was found. A structure with the guest over 2.4 Å from the site lies 0.29 eV lower, in rev-vdW-DF2 on the structures' mesh, and such structures weren't sought for themselves. The state at 0.6 Å isn't the lowest that was found. A structure with the guest over 2.4 Å from the site lies 0.23 eV lower, in rev-vdW-DF2 on the structures' mesh, and such structures weren't sought for themselves. The state at 2.8 Å isn't the lowest that was found. A structure with one of the film's atoms moved by over 1.5 Å lies 0.33 eV lower, in rev-vdW-DF2 on the structures' mesh, and such structures weren't sought for themselves.", "rev-vdW-DF2": 3.09, "RPBE": 3.52, "BEEF-vdW": 3.4, "r²SCAN+rVV10": 3.72}, {"member": "Br", "note": "At 0.0 Å the guest lies 2.1 Å off the site, beside or over the vacancy, rather than in it. At 4.6 Å the guest lies 1.0 Å off the site, beside or over the vacancy, rather than in it. The state at 0.0 Å isn't the lowest that was found. A structure with the guest over 2.4 Å from the site lies 0.71 eV lower, in rev-vdW-DF2 on the structures' mesh, and such structures weren't sought for themselves. The state at 2.8 Å has one of the film's atoms 1.2 Å off its site, so its energy includes that rearrangement. The state at 2.8 Å isn't the lowest that was found. A structure with one of the film's atoms moved by over 1.5 Å lies 2.87 eV lower, in rev-vdW-DF2 on the structures' mesh, and such structures weren't sought for themselves. The state at 4.6 Å has one of the film's atoms 1.3 Å off its site, so its energy includes that rearrangement. The state at 4.6 Å isn't the lowest that was found. A structure with one of the film's atoms moved by over 1.5 Å lies 0.34 eV lower, in rev-vdW-DF2 on the structures' mesh, and such structures weren't sought for themselves.", "rev-vdW-DF2": 5.28, "RPBE": 5.86, "BEEF-vdW": 5.81, "r²SCAN+rVV10": 5.8}, {"member": "Nb", "rev-vdW-DF2": 0.02, "RPBE": -0.07, "BEEF-vdW": -0.03, "r²SCAN+rVV10": -0.04}, {"member": "Mo"}, {"member": "Ru"}, {"member": "Rh"}, {"member": "Pd", "rev-vdW-DF2": 1.21, "RPBE": 1.12, "BEEF-vdW": 1.27, "r²SCAN+rVV10": 1.34}, {"member": "Ag", "rev-vdW-DF2": 3.01, "RPBE": 2.98, "BEEF-vdW": 3.21, "r²SCAN+rVV10": 3.28}, {"member": "In", "rev-vdW-DF2": 1.67, "RPBE": 2.03, "BEEF-vdW": 1.94, "r²SCAN+rVV10": 1.87}, {"member": "Sn", "rev-vdW-DF2": 4.09, "RPBE": 4.07, "BEEF-vdW": 4.26, "r²SCAN+rVV10": 4.39}, {"member": "Sb", "note": "The state at 0.0 Å isn't the lowest that was found. A structure with the guest over 2.4 Å from the site lies 0.69 eV lower, in rev-vdW-DF2 on the structures' mesh, and such structures weren't sought for themselves. The state at 2.8 Å has one of the film's atoms 1.2 Å off its site, so its energy includes that rearrangement.", "rev-vdW-DF2": 3.07, "RPBE": 3.47, "BEEF-vdW": 3.37, "r²SCAN+rVV10": 3.57}, {"member": "I", "note": "At 0.0 Å the guest lies 2.3 Å off the site, beside or over the vacancy, rather than in it. The state at 0.0 Å isn't the lowest that was found. A structure with the guest over 2.4 Å from the site lies 0.53 eV lower, in rev-vdW-DF2 on the structures' mesh, and such structures weren't sought for themselves. The state at 2.8 Å has one of the film's atoms 1.2 Å off its site, so its energy includes that rearrangement. The state at 2.8 Å isn't the lowest that was found. A structure with one of the film's atoms moved by over 1.5 Å lies 3.47 eV lower, in rev-vdW-DF2 on the structures' mesh, and such structures weren't sought for themselves. The state at 4.6 Å isn't the lowest that was found. A structure with one of the film's atoms moved by over 1.5 Å lies 0.68 eV lower, in rev-vdW-DF2 on the structures' mesh, and such structures weren't sought for themselves.", "rev-vdW-DF2": 6.04, "RPBE": 6.7, "BEEF-vdW": 6.63, "r²SCAN+rVV10": 6.82}, {"member": "Hf"}, {"member": "Ta"}, {"member": "W"}, {"member": "Ir", "RPBE": 0.4}, {"member": "Pt", "rev-vdW-DF2": 0.9, "RPBE": 0.8}]}, {"quantity": "the energy at the outer site over that at the inner, in eV", "methods_and_checks": ["Plane-wave PAW DFT in VASP 6.6.1, with its usual datasets at 450 eV. rev-vdW-DF2 made the structures, from the proposals of the learned potential PET-MAD. RPBE, BEEF-vdW and r²SCAN+rVV10 are single points on those, with all lengths scaled to each one's own lattice. The face is an ideal one, in a small cell with no other defect, and energies are electronic unless they say otherwise. The outer site is that element's outermost, and the inner one the deepest that was calculated on the same sublattice, each with its depth under the face's outermost atoms. B, C, N, O, P, S, the halogens, Ga, As, In and Sb are counted from their hydrides less H2, H from H2, Mn from its free atom, and the rest from their solids. Our check against measurements, mostly quoted ones, had only lone atoms in pure metals, with no halogen and only two on a lattice site. It added the interstitials' zero-point energies. For the deepest H's energy against the enthalpy of solution in the bulk, in 14 cases (H), rev-vdW-DF2 was off by a mean 0.11 eV (24% of their mean size), and by 21% in the changes between them, which met our mark. The first figure is 42% in RPBE, 52% in BEEF-vdW and 23% in r²SCAN+rVV10. For the face's state against the deepest, beside the enthalpy of segregation, in 15 cases (C, S, Si and H), rev-vdW-DF2 was off by a mean 0.29 eV (23% of their mean size), and by 56% in the changes between them, which missed our mark. The first figure is 25% in RPBE, 25% in BEEF-vdW and 30% in r²SCAN+rVV10. Those on a lattice site were off by 0.70 eV (50%) and 0.75 eV (79%), against measurements that we had marked beforehand as weak."], "members": [{"member": "B", "note": "At 0.0 Å the guest lies 1.1 Å off the site, beside or over the vacancy, rather than in it. At 4.6 Å the guest lies 1.4 Å off the site, beside or over the vacancy, rather than in it. The state at 0.0 Å isn't the lowest that was found. A structure with the guest over 2.4 Å from the site lies 0.33 eV lower, in rev-vdW-DF2 on the structures' mesh, and such structures weren't sought for themselves. The state at 0.6 Å isn't the lowest that was found. A structure with one of the film's atoms moved by over 1.5 Å lies 1.07 eV lower, in rev-vdW-DF2 on the structures' mesh, and such structures weren't sought for themselves. The state at 2.8 Å has one of the film's atoms 1.4 Å off its site, so its energy includes that rearrangement. The state at 2.8 Å isn't the lowest that was found. A structure with the guest over 2.4 Å from the site lies 0.32 eV lower, in rev-vdW-DF2 on the structures' mesh, and such structures weren't sought for themselves. The state at 4.6 Å isn't the lowest that was found. A structure with the guest over 2.4 Å from the site lies 0.64 eV lower, in rev-vdW-DF2 on the structures' mesh, and such structures weren't sought for themselves.", "rev-vdW-DF2": -2.17, "RPBE": -2.03, "BEEF-vdW": -2.16, "r²SCAN+rVV10": -2.26}, {"member": "C", "note": "At 0.0 Å the guest lies 1.2 Å off the site, beside or over the vacancy, rather than in it. At 4.6 Å the guest lies 1.4 Å off the site, beside or over the vacancy, rather than in it. The state at 0.0 Å isn't the lowest that was found. A structure with the guest over 2.4 Å from the site lies 0.33 eV lower, in rev-vdW-DF2 on the structures' mesh, and such structures weren't sought for themselves. The state at 0.6 Å isn't the lowest that was found. A structure with one of the film's atoms moved by over 1.5 Å lies 0.89 eV lower, in rev-vdW-DF2 on the structures' mesh, and such structures weren't sought for themselves. The state at 2.8 Å isn't the lowest that was found. A structure with one of the film's atoms moved by over 1.5 Å lies 1.04 eV lower, in rev-vdW-DF2 on the structures' mesh, and such structures weren't sought for themselves.", "rev-vdW-DF2": -2.17, "RPBE": -2.08, "BEEF-vdW": -2.19, "r²SCAN+rVV10": -2.23}, {"member": "N", "note": "At 0.0 Å the guest lies 1.3 Å off the site, beside or over the vacancy, rather than in it. At 4.6 Å the guest lies 1.4 Å off the site, beside or over the vacancy, rather than in it. The state at 0.0 Å isn't the lowest that was found. A structure with the guest over 2.4 Å from the site lies 0.49 eV lower, in rev-vdW-DF2 on the structures' mesh, and such structures weren't sought for themselves. The state at 0.6 Å isn't the lowest that was found. A structure with the guest over 2.4 Å from the site lies 0.66 eV lower, in rev-vdW-DF2 on the structures' mesh, and such structures weren't sought for themselves.", "rev-vdW-DF2": -2.55, "RPBE": -2.46, "BEEF-vdW": -2.59, "r²SCAN+rVV10": -2.6}, {"member": "O", "note": "At 0.0 Å the guest lies 1.4 Å off the site, beside or over the vacancy, rather than in it. At 4.6 Å the guest lies 1.4 Å off the site, beside or over the vacancy, rather than in it. The state at 0.0 Å isn't the lowest that was found. A structure with the guest over 2.4 Å from the site lies 0.49 eV lower, in rev-vdW-DF2 on the structures' mesh, and such structures weren't sought for themselves. The state at 0.6 Å isn't the lowest that was found. A structure with the guest over 2.4 Å from the site lies 0.35 eV lower, in rev-vdW-DF2 on the structures' mesh, and such structures weren't sought for themselves.", "rev-vdW-DF2": -2.8, "RPBE": -2.74, "BEEF-vdW": -2.92, "r²SCAN+rVV10": -2.93}, {"member": "F", "note": "At 0.0 Å the guest lies 2.1 Å off the site, beside or over the vacancy, rather than in it. At 4.6 Å the guest lies 1.4 Å off the site, beside or over the vacancy, rather than in it. The state at 0.0 Å isn't the lowest that was found. A structure with the guest over 2.4 Å from the site lies 0.25 eV lower, in rev-vdW-DF2 on the structures' mesh, and such structures weren't sought for themselves. The state at 2.8 Å has one of the film's atoms 1.3 Å off its site, so its energy includes that rearrangement. The state at 4.6 Å has one of the film's atoms 1.5 Å off its site, so its energy includes that rearrangement.", "rev-vdW-DF2": -3.61, "RPBE": -3.61, "BEEF-vdW": -3.81, "r²SCAN+rVV10": -3.63}, {"member": "Al", "rev-vdW-DF2": -1.87, "RPBE": -1.7, "BEEF-vdW": -1.76, "r²SCAN+rVV10": -1.9}, {"member": "Si", "note": "The state at 0.6 Å isn't the lowest that was found. A structure with one of the film's atoms moved by over 1.5 Å lies 0.11 eV lower, in rev-vdW-DF2 on the structures' mesh, and such structures weren't sought for themselves. The state at 2.8 Å isn't the lowest that was found. A structure with one of the film's atoms moved by over 1.5 Å lies 0.22 eV lower, in rev-vdW-DF2 on the structures' mesh, and such structures weren't sought for themselves.", "rev-vdW-DF2": -2.48, "RPBE": -2.35, "BEEF-vdW": -2.44, "r²SCAN+rVV10": -2.67}, {"member": "P", "note": "The state at 0.0 Å isn't the lowest that was found. A structure with the guest over 2.4 Å from the site lies 0.28 eV lower, in rev-vdW-DF2 on the structures' mesh, and such structures weren't sought for themselves. The state at 0.6 Å may be a magnet, as its test with spin gave no usable energy. The state at 0.6 Å isn't the lowest that was found. A structure with the guest over 2.4 Å from the site lies 0.35 eV lower, in rev-vdW-DF2 on the structures' mesh, and such structures weren't sought for themselves. The state at 2.8 Å isn't the lowest that was found. A structure with one of the film's atoms moved by over 1.5 Å lies 0.37 eV lower, in rev-vdW-DF2 on the structures' mesh, and such structures weren't sought for themselves.", "rev-vdW-DF2": -2.52, "RPBE": -2.47, "BEEF-vdW": -2.58, "r²SCAN+rVV10": -2.72}, {"member": "S", "note": "At 0.0 Å the guest lies 1.7 Å off the site, beside or over the vacancy, rather than in it. At 4.6 Å the guest lies 0.9 Å off the site, beside or over the vacancy, rather than in it. The state at 0.0 Å isn't the lowest that was found. A structure with the guest over 2.4 Å from the site lies 0.74 eV lower, in rev-vdW-DF2 on the structures' mesh, and such structures weren't sought for themselves. The state at 2.8 Å isn't the lowest that was found. A structure with one of the film's atoms moved by over 1.5 Å lies 0.50 eV lower, in rev-vdW-DF2 on the structures' mesh, and such structures weren't sought for themselves.", "rev-vdW-DF2": -2.95, "RPBE": -3.01, "BEEF-vdW": -3.16, "r²SCAN+rVV10": -3.17}, {"member": "Cl", "note": "At 0.0 Å the guest lies 2.0 Å off the site, beside or over the vacancy, rather than in it. At 4.6 Å the guest lies 1.1 Å off the site, beside or over the vacancy, rather than in it. The state at 0.0 Å isn't the lowest that was found. A structure with the guest over 2.4 Å from the site lies 0.80 eV lower, in rev-vdW-DF2 on the structures' mesh, and such structures weren't sought for themselves. The state at 2.8 Å isn't the lowest that was found. A structure with one of the film's atoms moved by over 1.5 Å lies 2.21 eV lower, in rev-vdW-DF2 on the structures' mesh, and such structures weren't sought for themselves. The state at 4.6 Å has one of the film's atoms 1.3 Å off its site, so its energy includes that rearrangement. The state at 4.6 Å isn't the lowest that was found. A structure with one of the film's atoms moved by over 1.5 Å lies 0.20 eV lower, in rev-vdW-DF2 on the structures' mesh, and such structures weren't sought for themselves.", "rev-vdW-DF2": -4.55, "RPBE": -4.63, "BEEF-vdW": -4.81, "r²SCAN+rVV10": -4.78}, {"member": "Sc", "rev-vdW-DF2": -1.14, "RPBE": -1.14, "BEEF-vdW": -1.17, "r²SCAN+rVV10": -1.29}, {"member": "Ni", "rev-vdW-DF2": -1.78, "RPBE": -1.65, "BEEF-vdW": -1.71, "r²SCAN+rVV10": -1.82}, {"member": "Zn", "rev-vdW-DF2": -2.12, "RPBE": -1.97, "BEEF-vdW": -2.08, "r²SCAN+rVV10": -2.16}, {"member": "Ge", "note": "The state at 2.8 Å isn't the lowest that was found. A structure with one of the film's atoms moved by over 1.5 Å lies 0.18 eV lower, in rev-vdW-DF2 on the structures' mesh, and such structures weren't sought for themselves.", "rev-vdW-DF2": -2.79, "RPBE": -2.66, "BEEF-vdW": -2.83, "r²SCAN+rVV10": -2.94}, {"member": "As", "note": "The state at 0.0 Å isn't the lowest that was found. A structure with the guest over 2.4 Å from the site lies 0.29 eV lower, in rev-vdW-DF2 on the structures' mesh, and such structures weren't sought for themselves. The state at 0.6 Å isn't the lowest that was found. A structure with the guest over 2.4 Å from the site lies 0.23 eV lower, in rev-vdW-DF2 on the structures' mesh, and such structures weren't sought for themselves. The state at 2.8 Å isn't the lowest that was found. A structure with one of the film's atoms moved by over 1.5 Å lies 0.33 eV lower, in rev-vdW-DF2 on the structures' mesh, and such structures weren't sought for themselves.", "rev-vdW-DF2": -2.79, "RPBE": -2.72, "BEEF-vdW": -2.86, "r²SCAN+rVV10": -3.01}, {"member": "Br", "note": "At 0.0 Å the guest lies 2.1 Å off the site, beside or over the vacancy, rather than in it. At 4.6 Å the guest lies 1.0 Å off the site, beside or over the vacancy, rather than in it. The state at 0.0 Å isn't the lowest that was found. A structure with the guest over 2.4 Å from the site lies 0.71 eV lower, in rev-vdW-DF2 on the structures' mesh, and such structures weren't sought for themselves. The state at 2.8 Å has one of the film's atoms 1.2 Å off its site, so its energy includes that rearrangement. The state at 2.8 Å isn't the lowest that was found. A structure with one of the film's atoms moved by over 1.5 Å lies 2.87 eV lower, in rev-vdW-DF2 on the structures' mesh, and such structures weren't sought for themselves. The state at 4.6 Å has one of the film's atoms 1.3 Å off its site, so its energy includes that rearrangement. The state at 4.6 Å isn't the lowest that was found. A structure with one of the film's atoms moved by over 1.5 Å lies 0.34 eV lower, in rev-vdW-DF2 on the structures' mesh, and such structures weren't sought for themselves.", "rev-vdW-DF2": -5.07, "RPBE": -5.12, "BEEF-vdW": -5.36, "r²SCAN+rVV10": -5.35}, {"member": "Nb", "rev-vdW-DF2": 0.44, "r²SCAN+rVV10": 0.45}, {"member": "Mo", "rev-vdW-DF2": 0.44, "r²SCAN+rVV10": 0.51}, {"member": "Ru", "rev-vdW-DF2": -0.77, "RPBE": -0.77, "BEEF-vdW": -0.75, "r²SCAN+rVV10": -0.77}, {"member": "Rh", "rev-vdW-DF2": -1.29, "RPBE": -1.26, "BEEF-vdW": -1.27, "r²SCAN+rVV10": -1.31}, {"member": "Pd", "rev-vdW-DF2": -1.69, "RPBE": -1.64, "BEEF-vdW": -1.69, "r²SCAN+rVV10": -1.74}, {"member": "Ag", "rev-vdW-DF2": -2.03, "RPBE": -1.97, "BEEF-vdW": -2.07, "r²SCAN+rVV10": -2.09}, {"member": "In", "rev-vdW-DF2": -2.77, "RPBE": -2.66, "BEEF-vdW": -2.85, "r²SCAN+rVV10": -2.69}, {"member": "Sn", "rev-vdW-DF2": -3.14, "RPBE": -3.01, "BEEF-vdW": -3.19, "r²SCAN+rVV10": -3.19}, {"member": "Sb", "note": "The state at 0.0 Å isn't the lowest that was found. A structure with the guest over 2.4 Å from the site lies 0.69 eV lower, in rev-vdW-DF2 on the structures' mesh, and such structures weren't sought for themselves. The state at 2.8 Å has one of the film's atoms 1.2 Å off its site, so its energy includes that rearrangement.", "rev-vdW-DF2": -3.35, "RPBE": -3.24, "BEEF-vdW": -3.39, "r²SCAN+rVV10": -3.57}, {"member": "I", "note": "At 0.0 Å the guest lies 2.3 Å off the site, beside or over the vacancy, rather than in it. The state at 0.0 Å isn't the lowest that was found. A structure with the guest over 2.4 Å from the site lies 0.53 eV lower, in rev-vdW-DF2 on the structures' mesh, and such structures weren't sought for themselves. The state at 2.8 Å has one of the film's atoms 1.2 Å off its site, so its energy includes that rearrangement. The state at 2.8 Å isn't the lowest that was found. A structure with one of the film's atoms moved by over 1.5 Å lies 3.47 eV lower, in rev-vdW-DF2 on the structures' mesh, and such structures weren't sought for themselves. The state at 4.6 Å isn't the lowest that was found. A structure with one of the film's atoms moved by over 1.5 Å lies 0.68 eV lower, in rev-vdW-DF2 on the structures' mesh, and such structures weren't sought for themselves.", "rev-vdW-DF2": -6.0, "RPBE": -6.05, "BEEF-vdW": -6.33, "r²SCAN+rVV10": -6.52}, {"member": "Hf", "RPBE": -0.19, "BEEF-vdW": -0.19, "r²SCAN+rVV10": -0.2}, {"member": "Ta", "BEEF-vdW": 0.67, "r²SCAN+rVV10": 0.68}, {"member": "W", "RPBE": 0.59, "BEEF-vdW": 0.68, "r²SCAN+rVV10": 0.71}, {"member": "Ir", "rev-vdW-DF2": -1.21, "RPBE": -1.2, "BEEF-vdW": -1.2, "r²SCAN+rVV10": -1.23}, {"member": "Pt", "rev-vdW-DF2": -1.67, "RPBE": -1.64, "BEEF-vdW": -1.67, "r²SCAN+rVV10": -1.73}]}]}